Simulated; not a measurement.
{"formula": "Ba2CuFe2F14", "space_group": "P-1", "property": "orbital make-up of the electronic states", "method": {"name": "r²SCAN+U (U = 3 eV on Cu and 2.5 eV on Fe), with Löwdin's projections of the states", "program": "our DFT code", "known_error": "In our tests on eleven compounds of Cr to Ni, VASP's U, which acts on other orbitals than our DFT code's, gave the d states 1 to 9 points more of the valence edge, in one made the lowest empty state another band's, and moved the d states' centre up by up to 0.4 eV and the anion's p down by up to 0.6 in the five where those were compared, while another choice of orbitals often changes a share by 10 to 60% of itself."}, "notes": ["Our DFT code projects the states on free atoms' orbitals, made orthogonal by Löwdin's method, and our own script averages over energy, so counts and shares are approximate.", "A shell's centre is the mean energy of the middle 80% of its filled states, over all its element's atoms, and its marks are the means around their 10% and 90% points. Its count includes its share of the bonds, so a formally empty shell has one too.", "What a shell has below the lowest energy that is counted, as in the 2s bands of N, O and F, is left out, so its count can be short.", "Energies are from the valence-band top, and states are counted down to −12 eV, or −17 for Ba 5p. A shell may have gaps between its marks, so its centre is a mean and needn't be a level. Weight in a distant band can pull a mark far out, and the centre too.", "The U lowers the filled states of the shell that it acts on and raises the empty ones, so these figures depend on its size.", "The shares of the highest filled and the lowest empty state are means over any states that are degenerate with them. Those within 0.3 eV can differ, since a flatter band nearby can outweigh that state.", "The rest of the states lies in shells that aren't named, such as most elements' outer s, or in no orbital, as between the atoms. Most metals' empty p shells aren't projected on, so their neighbours' counts and shares take in part of that weight.", "The empty d shell of Ba is projected on for the shares, and not for the counts.", "The d shell of Ba is wide enough to take in part of the neighbours' states, so its weight in the filled states can be too high.", "These states are calculated without spin–orbit coupling, which would split Ba 5p.", "The remaining notes are on the crystal's structure and ground state.", "In our tests on five chlorides and bromides, the gap in r²SCAN with a U was up to 1.5 eV too narrow. We have tested no fluoride, whose gap may be several eV too narrow.", "r²SCAN+U can choose the wrong magnetic order, or give one to a crystal that really has none.", "With a U, an order of the d orbitals can distort a crystal far more than it really does."], "caution": "The crystal's structure or ground state is in some doubt; see the notes after the results.", "values": {"filled_shells": {"Ba 5p": {"electrons_per_atom": 6.0, "centre_eV": -9.54, "lower_mark_eV": -9.7, "upper_mark_eV": -8.4}, "Cu 3d": {"electrons_per_atom": 8.8, "centre_eV": -4.44, "lower_mark_eV": -6.0, "upper_mark_eV": -1.6}, "Fe 3d": {"electrons_per_atom": 5.5, "centre_eV": -5.66, "lower_mark_eV": -7.3, "upper_mark_eV": -1.8}, "F 2p": {"electrons_per_atom": 5.6, "centre_eV": -2.71, "lower_mark_eV": -5.1, "upper_mark_eV": -1.3}}, "shares_within_0.3_eV_of_the_valence_band_top_percent": {"F 2p": 71, "Fe 3d": 24, "Cu 3d": 2, "Ba 5d": 1, "the rest": 2}, "shares_within_0.3_eV_of_the_conduction_band_bottom_percent": {"F 2p": 56, "Fe 3d": 30, "Cu 3d": 11, "Ba 5d": 1, "the rest": 3}, "shares_of_the_highest_filled_state_percent": {"F 2p": 72, "Fe 3d": 24, "Cu 3d": 1, "Ba 5d": 1, "the rest": 2}, "shares_of_the_lowest_empty_state_percent": {"F 2p": 56, "Fe 3d": 37, "Cu 3d": 3, "Ba 5d": 1, "the rest": 3}}, "structure": {"cell": {"a": 7.4, "b": 10.542, "c": 15.783, "alpha": 106.75, "beta": 93.82, "gamma": 110.32}, "sites": [["Ba", "2i", 0.016, 0.4032, 0.1194], ["Ba", "2i", 0.2578, 0.8783, 0.3843], ["Ba", "2i", 0.2792, 0.6555, 0.6311], ["Ba", "2i", 0.4264, 0.0668, 0.8755], ["Cu", "1a", 0, 0, 0], ["Cu", "1e", 0.5, 0.5, 0], ["Cu", "2i", 0.2526, 0.2514, 0.4986], ["Fe", "2i", 0.0091, 0.7549, 0.129], ["Fe", "2i", 0.2319, 0.0034, 0.6328], ["Fe", "2i", 0.2627, 0.5076, 0.3754], ["Fe", "2i", 0.4775, 0.26, 0.13], ["F", "2i", 0.0087, 0.8569, 0.5224], ["F", "2i", 0.032, 0.1875, 0.9797], ["F", "2i", 0.0319, 0.3994, 0.2866], ["F", "2i", 0.0548, 0.9292, 0.891], ["F", "2i", 0.0605, 0.6764, 0.2192], ["F", "2i", 0.0695, 0.1025, 0.6579], ["F", "2i", 0.1491, 0.6282, 0.4293], ["F", "2i", 0.1538, 0.4086, 0.448], ["F", "2i", 0.1567, 0.4247, 0.9419], ["F", "2i", 0.1755, 0.8842, 0.7056], ["F", "2i", 0.1851, 0.9239, 0.1935], ["F", "2i", 0.1912, 0.2031, 0.8373], ["F", "2i", 0.1989, 0.7089, 0.076], ["F", "2i", 0.2322, 0.3636, 0.6011], ["F", "2i", 0.272, 0.0728, 0.0431], ["F", "2i", 0.2734, 0.1491, 0.3923], ["F", "2i", 0.2871, 0.3267, 0.1634], ["F", "2i", 0.2955, 0.5866, 0.8002], ["F", "2i", 0.3384, 0.1033, 0.548], ["F", "2i", 0.3595, 0.8265, 0.9385], ["F", "2i", 0.3673, 0.62, 0.3148], ["F", "2i", 0.3693, 0.8843, 0.5708], ["F", "2i", 0.394, 0.3978, 0.3407], ["F", "2i", 0.4199, 0.5576, 0.1002], ["F", "2i", 0.4683, 0.1208, 0.7204], ["F", "2i", 0.4765, 0.3346, 0.0191], ["F", "2i", 0.4903, 0.6305, 0.4875], ["F", "2i", 0.4977, 0.163, 0.2132]], "relaxed_in": "r²SCAN+U (U = 3 eV on Cu and 2.5 eV on Fe)", "starting_structure": "a calculated one from the Materials Project"}, "ground_state": {"method": "r²SCAN+U", "program": "our DFT code", "energy_above_hull_meV_per_atom": 54, "magnetic_order": "ferrimagnetic"}, "notes_on_the_results": {"notes": ["The highest energy at which Ba 5p holds most of the states is −9.29 eV, and the next band begins 1.55 eV above that.", "The remaining notes are on the crystal's structure and ground state.", "The crystal's relaxation began in space group C2/c with 38 atoms in the primitive cell, and didn't keep that symmetry.", "Started from a learned potential's guess instead, DFT relaxes the crystal into another form, with space group C2/c and 14.28 Å³ per atom, which is 9 meV per atom lower, and which the energy above the hull doesn't count.", "Its opposed Fe moments are equal, as in an antiferromagnet, and it counts as ferrimagnetic only because no symmetry relates their sites.", "Against the structure on which the magnetic orders were first compared, the lowest one's relaxation shifts atoms by up to 0.34 Å.", "The electrons with a U may settle in several states, and this is the lowest that a search found in this cell."]}, "run_times": {"this_property": ["Our DFT code, r²SCAN+U single point with density of states, 2 runs (76 atoms, 60 k-points, 192-point k-mesh for the density of states, spin-polarised): 18 to 19 min each on 32 vCPUs (AMD EPYC).", "Of these, the runs added for the analysis of the shells (methods run: r²SCAN+U) used 9.7 vCPU-hours.", "Of these, the runs added for the analysis of the band edges (methods run: r²SCAN+U) used 10 vCPU-hours.", "A calculation may also rest on runs that weren't added for it."]}}